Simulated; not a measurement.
{"formula": "RuIrCuSi", "space_group": "F-43m", "property": "Bader charges", "method": {"name": "r²SCAN, with Bader's analysis of the density", "program": "our DFT code", "known_error": "In our tests on over 100 crystals, our DFT code's and VASP's mean charges of an element differed by 0.01 e in the median, and by about 0.3 e at most, in perchlorates, where our DFT code's match a calculation with all the electrons."}, "notes": ["A Bader charge is not an oxidation state: in a salt it's usually smaller, and in an alloy it also counts how the atoms share the space.", "Our own script averages the atoms' charges, and gives any maximum of the density on a bond between two like atoms of a non-metal or metalloid to those atoms.", "Electrons between the atoms, as in an electride, count as an atom's unless the density has a maximum there.", "The values leave out spin–orbit coupling."], "structure": {"cell": {"a": 5.856}, "sites": [["Ru", "4a", 0, 0, 0], ["Ir", "4b", 0.5, 0.5, 0.5], ["Cu", "4c", 0.25, 0.25, 0.25], ["Si", "4d", 0.75, 0.75, 0.75]], "relaxed_in": "r²SCAN", "starting_structure": "a calculated one from the Alexandria database"}, "values": {"mean_charges_e": {"Ru": -0.3, "Ir": -0.99, "Cu": 0.32, "Si": 0.97}, "mean_basin_volumes_Å3": {"Ru": 14.5, "Ir": 17.2, "Cu": 9.2, "Si": 9.3}}, "ground_state": {"method": "r²SCAN", "program": "our DFT code", "energy_above_hull_meV_per_atom": 84, "magnetic_order": "none"}, "run_times": {"this_property": ["Our DFT code, r²SCAN single point with Bader charges (4 atoms, 16×16×16 k-mesh): 33 s on 4 vCPUs (Intel Xeon)."]}}